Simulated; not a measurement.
{"formula": "C8H14I2N2", "space_group": "Cmce", "property": "spin–orbit splittings at the band edges", "method": {"name": "r²SCAN with spin–orbit coupling", "program": "dft", "known_error": "In our tests on 11 semiconductors with no atom heavier than tellurium, r²SCAN's split-off energies were typically 5% under the measured ones (in Carrier and Wei, arXiv:cond-mat/0403409), while its gaps are usually too narrow, and its spin splittings have had only one test against measurement (Sakano et al., arXiv:1205.3005)."}, "notes": ["The bands, and so the gap, were made self-consistent with spin–orbit coupling, with no atom moved.", "The crystal has an inversion, which with time reversal keeps every level twofold, so no band's spins are split.", "The remaining notes are on the crystal's structure and ground state.", "With spin–orbit coupling a gap in r²SCAN+rVV10 is usually too narrow, so it needn't be nearer the real one than the gap without."], "caution": "The crystal's structure or ground state is in some doubt; see the notes after the results.", "values": {"r²SCAN_gap_without_the_coupling_eV": 1.07, "r²SCAN_gap_with_the_coupling_eV": 0.96, "valence_top_at": "Γ", "conduction_bottom_at": "Γ", "valence_spin_splitting_meV": 0, "valence_spin_splitting_coefficient_α_eV_Å": 0, "conduction_spin_splitting_meV": 0, "conduction_spin_splitting_coefficient_α_eV_Å": 0}, "structure": {"cell": {"a": 9.17, "b": 11.596, "c": 11.011}, "sites": [["C", "16g", 0.1298, 0.0496, 0.0361], ["C", "16g", 0.2343, 0.1052, 0.4223], ["H", "8f", 0, 0.1683, 0.1217], ["H", "16g", 0.1661, 0.1268, 0.5009], ["H", "16g", 0.1716, 0.0441, 0.3669], ["H", "16g", 0.244, 0.1829, 0.1304], ["N", "8f", 0, 0.0934, 0.0678], ["I", "8f", 0, 0.1589, 0.7362]], "relaxed_in": "r²SCAN+rVV10", "starting_structure": "a measured one from the Crystallography Open Database"}, "ground_state": {"method": "r²SCAN+rVV10", "program": "dft", "energy_above_hull_meV_per_atom": 136, "magnetic_order": "none"}, "notes_on_the_results": {"notes": ["Without the coupling, neither edge is a threefold level that lies clear of the other bands, so no split-off energy is given.", "The remaining notes are on the crystal's structure and ground state.", "In our tests on crystals of molecules, so narrow a gap in r²SCAN+rVV10 was typically 25 to 40% narrower than HSE06's, which may itself be too narrow."]}, "run_times": {"this_property": ["r²SCAN single point (52 atoms, 18 k-points): 28 s on 4 vCPUs (Intel Xeon).", "r²SCAN single point (52 atoms, 72 k-points): 15 s on 16 vCPUs (Intel Xeon).", "r²SCAN single point with band energies, 2 runs (52 atoms, 18 k-points): 7 s (bands at 15 k-points) and 12 s (bands at 40 k-points) on 16 vCPUs (AMD EPYC).", "r²SCAN+SOC single point with band energies (52 atoms, 18 k-points, with a search for the band edges over many further k-points): 21 s on 16 vCPUs (Intel Xeon).", "Together these used 17 vCPU-minutes."]}}